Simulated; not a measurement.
{"formula": "La6Cu2Zn", "space_group": "Immm", "property": "relaxed structure and formation energy", "method": {"name": "r²SCAN", "program": "dft", "known_error": "On alloys and other crystals with few anions or none in our tests, it missed measured formation enthalpies by 0.05 eV per atom and volumes by 1.5% on average. Its competing phases and elements may have used any of our builds. Put on one zero, their energies agreed within 0.13 meV per atom in nine of ten, but about one magnetic run in fifty ended in another state."}, "notes": ["A learned potential took the relaxation's first steps, and DFT finished it. No distortion of lower symmetry was looked for, except any that an order of spins or orbitals brings, so the crystal may be unstable against one.", "The hull is built from a list of measured and predicted phases of these elements, in the same method. Most of those were relaxed by a learned potential and then loosely by DFT, which in a few left the potential's cell as it was.", "In our tests the cohesive energies of 22 transition metals missed by 0.4 eV per atom on average, and a compound carries its elements' errors in proportion.", "The states at the Fermi level are averaged over about 0.1 eV.", "A label such as La1 counts that element's sites, in the structure's order.", "The formation energy is relative to double hcp La, fcc Cu and hcp Zn.", "Our list of phases has no other structure of this formula, so none was compared."], "values": {"formation_energy_eV_per_atom": -0.118, "energy_above_hull_meV_per_atom": 40, "cohesive_energy_eV_per_atom": 3.77, "band_gap_eV": 0.0, "states_at_fermi_level_per_eV_per_atom": 1.14, "unenhanced_sommerfeld_coefficient_mJ_per_K2_per_mol_of_atoms": 2.68, "density_g_per_cm3": 6.36, "volume_Å3_per_atom": 29.74, "magnetic_order": "none", "dimensions_of_bonding": 3, "is_polar": false, "nearest_neighbours_Å": {"Cu–Cu": 2.55, "La–Cu": 2.94, "La–Zn": 3.22}, "neighbours": {"La1": "2 Cu at 2.97 and 3.64 Å, 2 Zn at 3.22 and 3.33 Å and 9 La at 3.67 to 3.91 Å", "La2": "3 Cu (1 at 2.94 and 2 at 3.13 Å), 1 Zn at 3.42 Å and 10 La at 3.43 to 4.00 Å", "La3": "3 Cu (2 at 3.04 and 1 at 3.14 Å), 2 Zn at 3.22 and 4.09 Å and 9 La at 3.56 to 4.00 Å", "Cu1": "8 La (2 at 2.97, 4 at 3.13 and 2 at 3.14 Å) and 1 Zn at 3.42 Å", "Cu2": "1 Cu at 2.55 Å and 8 La (2 at 2.94, 4 at 3.04 and 2 at 3.64 Å)", "Zn1": "12 La (4 at 3.33, 4 at 3.42 and 4 at 4.09 Å) [distorted icosahedron]", "Zn2": "8 La at 3.22 Å and 2 Cu at 3.42 Å"}, "lowest_mixture_of_other_formulas": [{"formula": "La2Cu", "space_group": "Pnma", "share_of_atoms": 0.667, "formation_energy_eV_per_atom": -0.115, "structure_is_by_analogy": true}, {"formula": "La2Zn", "space_group": "I4/mmm", "share_of_atoms": 0.333, "formation_energy_eV_per_atom": -0.242, "structure_is_by_analogy": true}], "energy_above_that_mixture_meV_per_atom": 40}, "structure": {"cell": {"a": 9.585, "b": 10.569, "c": 10.57}, "sites": [["La", "8l", 0, 0.3167, 0.2433], ["La", "8m", 0.1914, 0, 0.1622], ["La", "8n", 0.2798, 0.3317, 0], ["Cu", "4g", 0, 0.1767, 0], ["Cu", "4i", 0, 0, 0.3792], ["Zn", "2b", 0, 0.5, 0.5], ["Zn", "2d", 0.5, 0, 0.5]], "relaxed_in": "r²SCAN", "before_relaxation": {"source": "a calculated one from the Alexandria database", "space_group": "Immm", "cell": {"a": 9.88, "b": 10.273, "c": 10.463}, "sites": [["La", "8l", 0, 0.3098, 0.2479], ["La", "8m", 0.2021, 0, 0.173], ["La", "8n", 0.2721, 0.3244, 0], ["Cu", "4g", 0, 0.1486, 0], ["Cu", "4i", 0, 0, 0.3804], ["Zn", "2b", 0, 0.5, 0.5], ["Zn", "2d", 0.5, 0, 0.5]]}}, "notes_on_the_results": {"notes": ["No lower state came from starting with parallel or opposed spins."]}, "run_times": {"relaxation_and_ground_state": ["The learned potential PET-MAD, first guess at the structure, which DFT may not use (18 atoms): 19 s on 4 vCPUs (AMD EPYC).", "r²SCAN single point, 2 runs (18 atoms): 25 s (72 k-points, light settings) and 57 s (3×3×3 k-mesh, spin-polarised) on 4 vCPUs (AMD EPYC).", "r²SCAN single point, 14 runs (18 atoms): from 13 s (192 k-points) to 64 s (72 k-points, spin-polarised, light settings) on 16 vCPUs, summing to 8.0 min.", "r²SCAN relaxation (18 atoms, 72 k-points, 10 steps): 40 s on 16 vCPUs (AMD EPYC).", "r²SCAN single point with band energies (18 atoms, 96 k-points, bands at 107 k-points): 48 s on 16 vCPUs (AMD EPYC).", "Together these used 2.6 vCPU-hours."]}}